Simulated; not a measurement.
{"formula": "Y4GeTe4", "space_group": "C2/m", "property": "band gap", "method": {"name": "HSE06, without phonons or spin–orbit coupling, but for the values that name the coupling", "program": "dft"}, "notes": ["The change that spin–orbit coupling makes to the gap is from HSE06 made self-consistent with it.", "In our tests on 16 gaps under 4 eV, HSE06 with the coupling was 0.2 eV narrower than measured on average, and it can be 1 eV narrower in an ionic crystal.", "Coordinates of k are in the reciprocal axes of the conventional cell."], "caution": "Some of these results are doubtful; see the notes after them.", "values": {"band_gap_eV": 0.17, "gap_type": "indirect", "valence_top_at": "Γ", "conduction_bottom_at": "zone-boundary point k = (0.5, 0.5, 0)", "least_direct_gap_eV": 0.93, "least_direct_gap_at": "zone-boundary point k = (1, 0, 0)", "band_gap_with_spin_orbit_eV": 0.0}, "structure": {"cell": {"a": 14.326, "b": 4.29, "c": 10.53, "beta": 120.02}, "sites": [["Y", "4i", 0.1922, 0, 0.2917], ["Y", "4i", 0.4102, 0, 0.0944], ["Ge", "2a", 0, 0, 0], ["Te", "4i", 0.1945, 0, 0.7979], ["Te", "4i", 0.3987, 0, 0.5952]], "relaxed_in": "r²SCAN+rVV10", "starting_structure": "a guess, made by putting other elements into another crystal's structure, and relaxing or resizing it with learned potentials"}, "ground_state": {"method": "r²SCAN+rVV10", "program": "dft", "energy_above_hull_meV_per_atom": 0, "band_gap_eV": 0.0, "band_gap_with_spin_orbit_eV": 0.0, "magnetic_order": "none"}, "notes_on_the_results": {"notes": ["With the coupling, any gap is under 0.05 eV.", "The remaining notes are on the crystal's structure and ground state.", "The ground state's bands, in r²SCAN+rVV10, touch or overlap only slightly, and that functional can close a real gap."], "on_the_method": {"known_error": "In our tests on 27 semiconductors to which it gave under 1 eV, HSE06 missed the measured gap by 0.2 eV on average."}}, "run_times": {"this_property": ["HSE06 single point with band energies, 9 runs (9 atoms): from 26 s (24 k-points, bands at 5 k-points) to 53 s (81 k-points, bands at 9 k-points) on 16 vCPUs (AMD EPYC), summing to 5.4 min.", "HSE06+SOC single point with band energies (9 atoms, 36 k-points, bands at 1 k-point): 5.2 min on 32 vCPUs (AMD EPYC).", "Together these used 4.2 vCPU-hours."]}}